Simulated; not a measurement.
{"step": "Al(CH3)2Cl2* → Al(CH3)2Cl* + Cl*", "face": "Al₃Sc(111)", "about": "Part of a network of reactions for the thermal atomic layer deposition of Al3Sc on itself. The slab was cut from the crystal at rev-vdW-DF2's lattice (a = 4.094 Å), and is 7.3 Å thick, with its lowest 50% of atoms held and Al and Sc outermost. In rev-vdW-DF2 it had the lowest surface energy of 9 endings of 5 low-index faces that aren't polar, each in its smallest cell, at chemical potentials midway between those of the film's equilibria with its two neighbouring solids. In rev-vdW-DF2's tests of this slab with Cl, CO and an adatom, a finer k-mesh than the energies' moved an energy of adsorption by up to 0.03 eV (2.3%), a wider cell (where the site was the same) by 0.04 eV (2.8%), and more held layers by 0.11 eV (7.6%), where the percentages are of those energies' mean size.", "method": "Plane-wave PAW DFT in our DFT code. rev-vdW-DF2 made the structures and vibrations, from starts that learned potentials proposed, and r²SCAN+rVV10, optB88-vdW and RPBE are single points on those structures. optB88-vdW is close kin to rev-vdW-DF2, so their agreement shows little, and RPBE has no dispersion, so it binds large fragments too weakly. A star marks what is adsorbed. Each fragment is alone in its cell on a clean face, where a film that grows is crowded and rough. Energies are electronic, with no zero-point energy unless they say so. The slab is Al48Sc16, with its lowest 32 atoms held, in a cell of 1.16 nm² by 27.5 Å, with a dipole correction. Its k-mesh is 2×2 shifted for structures and 3×3 shifted for energies, which are extrapolated from a Gaussian smearing of 0.2 eV. Each energy had a search for lower electronic states. rev-vdW-DF2's also tested for a magnet, and the other methods have spin only where it found one. Wavenumbers are with the slab held still, so by the reduced mass the stretch of a bond to one of its atoms is too low, by up to about half where that atom is much the lighter. Reactants and products are each at their lowest found, and apart, from runs that aren't among those timed here. For a metal complex that any cycle doses, a whole silane, H2, O2, O3 and N2O, that is only among the forms in which it lands from the gas. Atoms count as bonded within 1.22 times the sum of their covalent radii plus 0.1 Å, and hollows of different stacking aren't told apart.", "search": "The learned potential PET-MAD began 18 scans and 40 guesses with the bonds half made, and refined the lowest, which it also tried at 24 other places. Another learned potential climbed from 32 copies of the lowest tops. DFT tried 4 of the lowest paths, and a lower one may exist. Moves between sites and conformers are taken to be faster than the step. One calculator jumped between all these structures, which is the likely cause of any warning on its trajectory's energy.", "known_errors": ["Against 15 barriers of small molecules on Ru, Rh, Ir and NiAl, derived from measurements (three are those of functionals that match molecular beams, one of them RPBE), the mean absolute error was 0.41 eV (46% of the mean size) in rev-vdW-DF2, 0.50 (55%) in r²SCAN+rVV10, 0.35 (39%) in optB88-vdW and 0.16 (18%) in RPBE. On average rev-vdW-DF2 put the 7 from the gas 0.56 eV (77%) too low, the 5 splittings on the surface 0.29 eV (31%) too low and the 3 recombinations 0.28 eV (22%) too high. In rev-vdW-DF2, 29 differences between them of over 0.2 eV (0.87 on average) were 58% off, and 86% had the right sign. So rev-vdW-DF2 missed our pass mark (0.2 eV and 25%, with differences under 50% off and 85% right in sign). RPBE met it. Trends between faces are barely tested. No measured case had a halogen, a precursor or a large ligand, or was on Mo or a silicide.", "In all 26 whole reactions that were checked against tabulated enthalpies (of metal halides, carbonyls and RuO₄), all four methods put the way from the gaseous precursor to the film too far uphill, by a mean 1.6 to 1.9 eV a molecule (47% to 57% of the mean size). Their spread doesn't show this error, and how it's shared among the steps is unknown.", "A random 162 steps were searched again on PET-MAD alone, about three times as hard and from another seed. In rev-vdW-DF2 its top was over 0.1 eV lower (about 14% of a typical barrier) in 24, and that much higher in 11. Only 10 of the lower ones were converged saddles that lead to the products, and those were at most 0.5 eV lower.", "As a test of the program alone, VASP made r²SCAN+rVV10 single points on the same structures for 1099 steps of smaller fragments without spin. Its barriers differed from our DFT code's by a mean 0.004 eV (0.6% of their mean size), and by at most 0.03."], "outcome": "The top is a saddle that was converged on DFT's forces, with a negative curvature along its mode. DFT relaxations from its two sides gave the structures before and after it. Those could stop at 0.05 eV/Å, so either may be a shelf and no true minimum.", "top_above_the_reactants_eV": {"rev-vdW-DF2": 0.1, "r²SCAN+rVV10": 0.12, "optB88-vdW": 0.12, "RPBE": 0.18, "range": "0.08 eV, 62% of their mean size (0.02 eV without RPBE)"}, "reaction_energy_eV": {"rev-vdW-DF2": -0.38, "r²SCAN+rVV10": -0.42, "optB88-vdW": -0.31, "RPBE": -0.26, "range": "0.16 eV, 47% of their mean size (0.11 eV without RPBE)", "signs": "agree"}, "rates": {"about": "By transition-state theory, at kT/h over the highest in free energy of the top and the two sides, with no tunnelling, diffusion or count of equivalent paths. Where two fragments meet, a constant is per site, and is to be multiplied by both coverages. The adsorbate's atoms vibrate harmonically on a rigid slab, with imaginary modes and those under 50 cm⁻¹ raised to that, which understates the entropy of what is loosely bound.", "°C": [200, 300, 400], "forward": {"rev-vdW-DF2_zero_point_change_to_the_top_eV": -0.01, "rev-vdW-DF2_prefactor_over_the_top_at_300_°C_per_s": "2.2e+12", "log10_rate_constant_per_s": {"rev-vdW-DF2": [11.4, 11.6, 11.7], "r²SCAN+rVV10": [11.1, 11.3, 11.5], "optB88-vdW": [11.1, 11.3, 11.5], "RPBE": [10.5, 10.8, 11.1], "range": [0.9, 0.8, 0.6], "range_without_RPBE": [0.3, 0.3, 0.2]}}, "backward": {"rev-vdW-DF2_zero_point_change_to_the_top_eV": 0.0, "rev-vdW-DF2_prefactor_over_the_top_at_300_°C_per_s": "5.6e+12", "log10_rate_constant_per_s": {"rev-vdW-DF2": [7.7, 8.6, 9.2], "r²SCAN+rVV10": [7.0, 8.0, 8.7], "optB88-vdW": [8.1, 8.9, 9.5], "RPBE": [8.0, 8.8, 9.4], "range": [1.1, 0.9, 0.8], "range_without_RPBE": [1.1, 0.9, 0.8]}}}, "in_rev-vdW-DF2": {"apart": {"Al(CH3)2Cl2*": "Cl to 1 Sc (×2)", "Al(CH3)2Cl*": "Al to 2 Al and 1 Sc; Cl to 1 Sc", "Cl*": "Cl to 1 Al and 1 Sc"}, "along_the_path": {"before": {"eV_against_the_top_on_the_structures_mesh": -0.1, "parting_Al1–Cl11_Å": 2.35, "bonded": "Cl to 1 Sc (×2)"}, "top": {"eV_against_the_top_on_the_structures_mesh": 0.0, "parting_Al1–Cl11_Å": 2.62, "bonded": "Cl to 1 Sc (×2)"}, "after": {"eV_against_the_top_on_the_structures_mesh": -0.36, "parting_Al1–Cl11_Å": 3.29, "bonded": "Al to 1 Al and 1 Sc; Cl to 1 Sc; Cl to 1 Al and 1 Sc"}}, "at_the_top": {"bonds_to_the_slab_Å": {"Cl10–Sc(s)": [2.58], "Cl11–Sc(s)": [2.58]}, "own_bonds_Å": {"Al1–C2": 1.95, "Al1–C6": 1.95, "Al1–Cl10": 2.3, "Al1–Cl11": 2.62}, "bader_charge_e": -0.85, "bader_charges_e": {"Al1": 2.24, "C2": -0.72, "C6": -0.72, "Cl10": -0.83, "Cl11": -0.82}, "work_function_eV": {"clean": 4.43, "with_it": 4.44}, "d_band_centre_of_the_bonded_atoms_when_clean_eV": 1.95, "largest_move_of_a_slab_atom_Å": 0.21, "wavenumbers_cm-1": "62i 11i 37 45 59 99 102 112 126 139 146 152 199 207 310 544 593 648 691 702 705 1181 1184 1391 1395 1397 1403 2924 2925 2994 2998 3010 3014", "structure_Å": "Al1 0.00 0.00 3.32; C2 -1.50 -0.89 4.19; H3 -1.19 -1.82 4.69; H4 -1.96 -0.22 4.94; H5 -2.29 -1.14 3.47; C6 1.84 0.40 3.85; H7 2.51 0.46 2.97; H8 1.90 1.36 4.37; H9 2.23 -0.39 4.51; Cl10 -0.89 1.98 2.57; Cl11 0.65 -2.19 2.05; Sc(s) -0.95 2.00 -0.01; Sc(s) 1.90 -2.99 -0.07"}}, "notes": ["Al(CH3)2Cl* is taken as it lands from the gas, with no full bond from its Al to the slab. A form with one may be much lower, and may be the one in which it lands on another face."], "run_times": ["a search for a fragment's poses with the learned potential PET-MAD (75 atoms): 761 s on 16 vCPUs (AMD EPYC).", "a search for a step's saddles with the learned potential PET-MAD (75 atoms): 1,259 s on 16 vCPUs (AMD EPYC).", "rev-vdW-DF2 search for a saddle and its ends in our DFT code, with the learned potential PET-MAD choosing the steps, 2 runs (75 atoms): 401 to 693 s each on 16 vCPUs (AMD EPYC).", "rev-vdW-DF2 relaxation of a slab in our DFT code (64 atoms): 17 s on 16 vCPUs (AMD EPYC).", "rev-vdW-DF2 single point on a slab in our DFT code, with a search for lower electronic states, 3 runs (64 to 75 atoms): 16 to 226 s each on 16 vCPUs (AMD EPYC).", "r²SCAN+rVV10 single point on a slab in our DFT code, with a search for lower electronic states, 2 runs (64 to 75 atoms): 87 to 137 s each on 16 vCPUs (AMD EPYC).", "optB88-vdW single point on a slab in our DFT code, with a search for lower electronic states, 2 runs (64 to 75 atoms): 23 to 43 s each on 16 vCPUs (AMD EPYC).", "RPBE single point on a slab in our DFT code, with a search for lower electronic states, 2 runs (64 to 75 atoms): 19 to 39 s each on 16 vCPUs (AMD EPYC).", "searches for saddles and their ends with a learned potential, and not DFT (75 atoms): 28 s on one shared H100.", "rev-vdW-DF2 force constants of an adsorbate by finite differences in our DFT code, 2 runs (75 atoms): 463 to 495 s each on 16 vCPUs (AMD EPYC)."]}